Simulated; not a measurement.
{"series": "Permittivity and gap: perovskite AZrO₃ with 1 Zn for Zr and 2 Nb for Zr in 8 formula units, in the lowest arrangement found, stress-free", "what_changes": "A", "about": "These values are gathered from the members' own records, and the series may have further members that aren't given here. A pair of members is compared in the methods that have both. The methods disagree on it if two put it in opposite orders, each by more than any stated margin, and it's otherwise too close to tell if one is within that margin. Signs are counted likewise. A percentage is null where the mean size is within the margin. Agreement between methods doesn't show that they're right.", "quantities": [{"quantity": "1000 over the mean static permittivity", "methods_and_checks": ["DFT in VASP at 0 K, in small ordered cells, from structures that the learned potential PET-MAD proposed. Each functional has its own relaxations. A ferroelectric cell's permittivity is that of one frozen domain. So a dopant or strain that makes it more polar can lower it here, and yet raise it at room temperature, by bringing the Curie point nearer. No such permittivity has a check against measurements. Of the checks against measurements that bear on such cells, r²SCAN+rVV10 passed 2 and missed 1, as the members' records say. It missed the check of changes with doping and alloying. A doped cell is one arrangement in one shape of cell, either of which can decide the sign of a change."], "members": [{"member": "Ba", "note": "As the cell repeats, its added Zn and Nb atoms form endless sheets of sites under 4 Å apart. Its own record lists a doubt.", "r²SCAN+rVV10": 14.2, "PBEsol": 12.3, "LDA": 15.7}, {"member": "Sr", "note": "As the cell repeats, its added Zn and Nb atoms form endless sheets of sites under 4 Å apart.", "r²SCAN+rVV10": 21.7, "PBEsol": 20.1, "LDA": 24.0}], "agreement": {"margin": 0.4, "all methods": {"on_each_member's_sign": {"agree": 2, "disagree": 0}, "on_each_pair's_order": {"agree": 1, "disagree": 0}}, "PBEsol against r²SCAN+rVV10": {"on_each_member's_sign": {"agree": 2, "disagree": 0}, "on_each_pair's_order": {"agree": 1, "disagree": 0}, "mean_difference": -1.75, "mean_absolute_difference_as_percent_of_the_mean_size": 9.7, "mean_absolute_difference_in_changes_between_members_as_percent_of_their_mean_size": 4.0}, "LDA against r²SCAN+rVV10": {"on_each_member's_sign": {"agree": 2, "disagree": 0}, "on_each_pair's_order": {"agree": 1, "disagree": 0}, "mean_difference": 1.9, "mean_absolute_difference_as_percent_of_the_mean_size": 10.6, "mean_absolute_difference_in_changes_between_members_as_percent_of_their_mean_size": 10.7}}}, {"quantity": "the permittivity between fields of ±1 MV/cm along the most polarisable axis", "methods_and_checks": ["DFT in VASP at 0 K, in small ordered cells, from structures that the learned potential PET-MAD proposed. Each functional has its own relaxations. For such cells it has no check against measurements. A doped cell is one arrangement in one shape of cell, either of which can decide the sign of a change."], "members": [{"member": "Ba", "note": "As the cell repeats, its added Zn and Nb atoms form endless sheets of sites under 4 Å apart. Its own record lists a doubt.", "r²SCAN+rVV10": 67.9, "PBEsol": 77.7, "LDA": 63.3}, {"member": "Sr", "note": "As the cell repeats, its added Zn and Nb atoms form endless sheets of sites under 4 Å apart.", "r²SCAN+rVV10": 46.3, "PBEsol": 51.0, "LDA": 43.3}], "agreement": {"margin": 1.9, "all methods": {"on_each_member's_sign": {"agree": 2, "disagree": 0}, "on_each_pair's_order": {"agree": 1, "disagree": 0}}, "PBEsol against r²SCAN+rVV10": {"on_each_member's_sign": {"agree": 2, "disagree": 0}, "on_each_pair's_order": {"agree": 1, "disagree": 0}, "mean_difference": 7.25, "mean_absolute_difference_as_percent_of_the_mean_size": 12.7, "mean_absolute_difference_in_changes_between_members_as_percent_of_their_mean_size": 23.6}, "LDA against r²SCAN+rVV10": {"on_each_member's_sign": {"agree": 2, "disagree": 0}, "on_each_pair's_order": {"agree": 1, "disagree": 0}, "mean_difference": -3.8, "mean_absolute_difference_as_percent_of_the_mean_size": 6.7, "mean_absolute_difference_in_changes_between_members_as_percent_of_their_mean_size": 7.4}}}, {"quantity": "the gap, in eV", "methods_and_checks": ["DFT in VASP at 0 K, in small ordered cells, from structures that the learned potential PET-MAD proposed. Each functional has its own relaxations, but for the hybrids and any G₀W₀, which are on the r²SCAN+rVV10 structures. Of the checks against measurements that bear on such cells, HSE06 passed 1 and missed none, as the members' records say. A doped cell is one arrangement in one shape of cell, either of which can decide the sign of a change."], "members": [{"member": "Ba", "note": "As the cell repeats, its added Zn and Nb atoms form endless sheets of sites under 4 Å apart. Its own record lists a doubt.", "r²SCAN+rVV10": 2.54, "PBEsol": 2.1, "LDA": 2.01, "HSE06": 3.69, "dielectric-dependent hybrid": 3.95}, {"member": "Sr", "note": "As the cell repeats, its added Zn and Nb atoms form endless sheets of sites under 4 Å apart.", "r²SCAN+rVV10": 2.64, "PBEsol": 2.25, "LDA": 2.17, "HSE06": 3.86, "dielectric-dependent hybrid": 4.21}], "agreement": {"margin": 0.02, "all methods": {"on_each_member's_sign": {"agree": 2, "disagree": 0}, "on_each_pair's_order": {"agree": 1, "disagree": 0}}, "PBEsol against r²SCAN+rVV10": {"on_each_member's_sign": {"agree": 2, "disagree": 0}, "on_each_pair's_order": {"agree": 1, "disagree": 0}, "mean_difference": -0.415, "mean_absolute_difference_as_percent_of_the_mean_size": 16.0, "mean_absolute_difference_in_changes_between_members_as_percent_of_their_mean_size": 50.0}, "LDA against r²SCAN+rVV10": {"on_each_member's_sign": {"agree": 2, "disagree": 0}, "on_each_pair's_order": {"agree": 1, "disagree": 0}, "mean_difference": -0.5, "mean_absolute_difference_as_percent_of_the_mean_size": 19.3, "mean_absolute_difference_in_changes_between_members_as_percent_of_their_mean_size": 60.0}, "HSE06 against r²SCAN+rVV10": {"on_each_member's_sign": {"agree": 2, "disagree": 0}, "on_each_pair's_order": {"agree": 1, "disagree": 0}, "mean_difference": 1.18, "mean_absolute_difference_as_percent_of_the_mean_size": 45.8, "mean_absolute_difference_in_changes_between_members_as_percent_of_their_mean_size": 70.0}, "dielectric-dependent hybrid against r²SCAN+rVV10": {"on_each_member's_sign": {"agree": 2, "disagree": 0}, "on_each_pair's_order": {"agree": 1, "disagree": 0}, "mean_difference": 1.49, "mean_absolute_difference_as_percent_of_the_mean_size": 57.5, "mean_absolute_difference_in_changes_between_members_as_percent_of_their_mean_size": 160.0}}}]}